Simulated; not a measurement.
{"formula": "ZrTi3Se8", "space_group": "R-3m", "property": "Bader charges", "method": {"name": "r²SCAN+rVV10, with Bader's analysis of the density", "program": "our DFT code", "known_error": "In our tests on over 100 crystals, our DFT code's and VASP's mean charges of an element differed by 0.01 e in the median, and by about 0.3 e at most, in perchlorates, where our DFT code's match a calculation with all the electrons."}, "notes": ["A Bader charge is not an oxidation state: in a salt it's usually smaller, and in an alloy it also counts how the atoms share the space.", "Our own script averages the atoms' charges, and gives any maximum of the density on a bond between two like atoms of a non-metal or metalloid to those atoms.", "Electrons between the atoms, as in an electride, count as an atom's unless the density has a maximum there."], "caution": "The crystal's structure or ground state is in some doubt; see the notes after the results.", "structure": {"cell": {"a": 7.22, "c": 18.859}, "sites": [["Zr", "3a", 0, 0, 0], ["Ti", "9e", 0.5, 0, 0], ["Se", "6c", 0, 0, 0.2539], ["Se", "18h", 0.1605, 0.8395, 0.5848]], "relaxed_in": "r²SCAN+rVV10", "starting_structure": "a calculated one from the Alexandria database"}, "values": {"mean_charges_e": {"Zr": 1.99, "Ti": 1.72, "Se": -0.9}, "mean_basin_volumes_Å3": {"Zr": 12.9, "Ti": 9.6, "Se": 30.3}}, "ground_state": {"method": "r²SCAN+rVV10", "program": "our DFT code", "energy_above_hull_meV_per_atom": 26, "magnetic_order": "none"}, "notes_on_the_results": {"notes": ["The remaining notes are on the crystal's structure and ground state.", "The crystal's relaxation began in space group C2/m with 12 atoms in the primitive cell, and ended within 0.03 Å of the higher symmetry of space group R-3m.", "The ground state's bands, in r²SCAN+rVV10, touch or overlap only slightly, and that functional can close a real gap."]}, "run_times": {"this_property": ["Our DFT code, r²SCAN+rVV10 single point with Bader charges (12 atoms, 336 k-points): 25 s on 16 vCPUs (AMD EPYC)."]}}